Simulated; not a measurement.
{"formula": "ThO2", "space_group": "Fm-3m", "property": "the elastic constants, and the bulk, shear and Young's moduli", "method": {"name": "small strains, starting from the crystal as relaxed in PBE", "program": "our DFT code", "run_in": "PBE", "as_run": ["Our DFT code strained the relaxed crystal, in PBE."], "in_general": "The cell is strained slightly along each independent direction, its atoms are relaxed, and the elastic constants are read from the stresses, in the ground state's own method and magnetic order. The moduli are Hill's means for a dense polycrystal at 0 K. They say how a perfect crystal gives at first, and nothing of when it yields or breaks. Our DFT code, VASP or ABINIT gives the forces and stresses, and our own scripts fit the constants to them. Outside our DFT code they also relax the atoms, and they correct VASP's stress for its cutoff."}, "notes": ["Our DFT code strained the relaxed crystal, in PBE."], "structure": {"cell": {"a": 5.616}, "sites": [["Th", "4a", 0, 0, 0], ["O", "8c", 0.25, 0.25, 0.25]], "relaxed_in": "PBE", "starting_structure": "a measured one from the Crystallography Open Database"}, "values": {"bulk_modulus_in_GPa": 188, "shear_modulus_in_GPa": 87, "Young's_modulus_in_GPa": 227}, "notes_on_the_results": {"notes": ["Elastic constants in GPa (atoms relaxed under strains of about 1%): C₁₁ = 351, C₁₂ = 106, C₄₄ = 69.4.", "A polycrystal, by Hill's mean: bulk modulus 188 GPa, shear modulus 87.4 GPa, Young's modulus 227 GPa, Poisson's ratio 0.30."]}, "run_times": {"this_calculation": ["Our DFT code, PBE relaxation in a fixed cell for the elastic constants, 2 runs (3 atoms, 432 k-points, 3 steps): 5 s each on 4 vCPUs (Intel Xeon)."]}}